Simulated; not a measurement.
{"formula": "AlAs", "space_group": "F-43m", "property": "point defect", "of": {"defect": "Ge on As's site"}, "method": {"name": "r²SCAN supercell at one k-point, searched from several starting structures in PBEsol, corrected for its size, and set against HSE06's band edges, with the energies of the states that are stable or nearly so from a larger supercell of 128 atoms", "program": "VASP 6.6.1, with our DFT code for the band edges and the permittivity, and pydefect 0.10.1 for the correction", "known_error": "Twenty-four acceptors' levels were 0.26 eV from measured ones on average, and mostly too deep, and localised holes were up to 0.8 eV too deep; formation energies were 0.5 eV off for Schottky and Frenkel pairs, nearly all in halides, and a like calculation of neutral oxygen vacancies was 0.8 eV off; those tests had no larger supercell, with which 21 acceptors' error fell from 0.22 to 0.16 eV."}, "notes": ["Charges from +3 to −1 were calculated, in a supercell of 54 atoms whose images lie 12.0 Å apart. There, at one mean-value k-point, away from Γ, VASP relaxed twelve defect structures with PBEsol, and then, with r²SCAN, the best at each charge that the defect held. A relaxation stops, often at its first step in the second functional, once it is predicted to gain under 4 meV more in the first or 8 meV in the second, and that gain is counted. One that runs out of steps may have up to 50 meV left. The size correction (after Kumagai and Oba) uses a static permittivity of 10.2.", "The remaining notes are on the crystal's structure and ground state.", "The gap in r²SCAN is typically 20 to 30% too narrow, by our tests."], "caution": "Some of these results are doubtful; see the notes after them.", "values": {"host_band_gap_eV": 2.09, "stable_charges": [1, 0, -1], "transition_levels": [{"charges": "+1/0", "above_valence_band_eV": null, "below_conduction_band_eV": null}, {"charges": "0/-1", "above_valence_band_eV": 0.64, "below_conduction_band_eV": 1.45, "kind": "hole localised at the defect"}], "formation_energy_with_fermi_level_at_valence_band_top_eV": {"+2": 1.24, "+1": 0.94, "0": 1.02, "-1": 1.66}, "formation_energy_with_fermi_level_in_mid_gap_eV": 0.61, "growth_for_these_energies": {"favours_the_defect": "most", "chemical_potentials_from_elements_at_0_K_eV": {"Ge": 0.0, "As": -1.25}, "in_equilibrium_with": ["elemental Al", "elemental Ge"]}, "unpaired_electrons": {"+1": 2, "0": 1, "-1": 0}}, "structure": {"cell": {"a": 5.678}, "sites": [["Al", "4a", 0, 0, 0], ["As", "4c", 0.25, 0.25, 0.25]], "relaxed_in": "r²SCAN", "starting_structure": "a measured one from the Crystallography Open Database"}, "ground_state": {"method": "r²SCAN", "program": "our DFT code", "energy_above_hull_meV_per_atom": 0, "magnetic_order": "none"}, "notes_on_the_results": {"notes": ["Aligned by the mean electrostatic potential, HSE06's valence-band top lies 0.24 eV below r²SCAN's, and its conduction-band bottom 0.05 eV above r²SCAN's, whose gap is 1.81 eV with the supercell's settings. Unless it is said below, a deep level stays put while those edges move, so its depth changes by that edge's shift.", "With r²SCAN, VASP also relaxed the states that are stable or nearly so in a larger supercell, of 128 atoms whose images lie 16.1 Å apart, and corrected them likewise. That changed their energies by +0.03 eV at +1, +0.08 eV at 0, +0.12 eV at 0 with the hole trapped and −0.01 eV at −1. The results include those changes, while the structures, the relaxation that follows a capture and any other state's energy are the first cell's. Counting from the valence-band top, the first cell alone gave (0/−1) at 0.76 eV. A still larger cell might move (0/−1) by up to as much again, either way.", "The level (+1/0) isn't settled, since if the localised hole comes out too deep, it comes out too near the valence band. The crossing (+1/−1) doesn't depend on that, and lies 0.36 eV above the valence-band top. At the level (0/−1) the hole is localised on a single Ge (one with 4 Al neighbours). Its energy is taken from the orbital that it empties, in the distorted cell with that orbital filled, since r²SCAN would spread it out, and moves with the valence-band top from r²SCAN to HSE06.", "At a charge of −1, it has 4 Al at 2.41 Å, where As had 4 Al at 2.46 Å. At a charge of +1, with two unpaired electrons and 33% of the atoms' spin on one Ge, it has 4 Al at 2.46 to 2.55 Å, where As had 4 Al at 2.46 Å. At a charge of 0 the defect has the localised hole. 36% of its orbital is on one Ge, with 25% in all on two As and 7% on one Al nearby. The Ge's 4 bonds to Al, of 2.41 Å, lengthen by between 0.02 and 0.12 Å.", "The following capture's numbers are only for information, and aren't settled, since the carrier is loosely trapped, and in GaN such a one's emission came out 0.8 eV too low. At a charge of 0 the defect can capture an electron from the conduction-band bottom, which frees 1.46 eV. The atoms then move, by 1.9 amu^½ Å in mass-weighted distance, and give 0.30 eV to phonons, so the emission peaks at 1.15 eV. Of that relaxation, 0.06 eV is the correction for the cell's size, mostly for the ions' polarisation beyond it. The motion and its forces are only those within the cell. By the forces that set off that motion, the phonons' mean energy is 40 meV, and so the Huang–Rhys factor is 7.6. That makes the band 0.26 eV wide at half its height in the cold, and 0.32 eV at 300 K. The two states' parabolas cross 1.1 eV up, which is the classical barrier to capture without light. Any error in HSE06's gap passes into these energies.", "These numbers aren't settled, and are only for information. Counted from the valence-band top, the runs put the level (+1/0) at 0.08 eV.", "With the Fermi level at the valence-band top, the formation energy is 2.17 eV at a charge of +3. By these runs that charge is never stable, and in a larger cell the defect may not keep it.", "With the Fermi level less than 0.44 eV below the conduction-band bottom its energy is below zero, so it would form until it had pushed the Fermi level back.", "At a charge of +2, where it isn't stable, the last carriers may be the band's own, which only so small a cell holds near the defect. In GaN, two holes that spread as far over their neighbours as this one still came out about 0.2 eV too deep in the larger supercell. The charge 0 is stable by only 0.28 eV, which is within this method's error, so it may not be stable at all. Each charge's spin was chosen in PBEsol, at a k-point that splits degenerate levels, so a higher one may be the true one. Only the nearest neighbours are listed, so longer bonds may be left out."]}, "run_times": {"this_property": ["Our DFT code, r²SCAN single point (2 atoms, 6×6×6 k-mesh): 4 s on 4 vCPUs (AMD EPYC).", "Our DFT code, HSE06 single point with band energies (2 atoms, 6×6×6 k-mesh, bands at 1 k-point): 5 s on 16 vCPUs (AMD EPYC).", "Our DFT code, r²SCAN single point with band energies (2 atoms, 7×7×7 k-mesh, bands at 4 k-points): 5 s on 4 vCPUs (AMD EPYC).", "Our DFT code, r²SCAN DFPT Γ-point phonons, permittivity and Born charges with their ground state (2 atoms, 7×7×7 k-mesh, 7×7×7 k-mesh for the density and further k-points of its own for the field's response): 6 s on 4 vCPUs (AMD EPYC).", "pydefect, finite-size charge corrections, 21 runs: 2 to 3 s each on 4 vCPUs (Intel Xeon), summing to 44 s.", "Its runs, timed or not, include those on the perfect crystal, and any on an element, but not those behind its hull of competing phases."]}}